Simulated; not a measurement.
{"material": "amorphous Si₅₄Al₂₅B₁₄Ti₇ oxide", "nominal_atomic_percent": {"Al": 8.91, "B": 4.99, "O": 64.35, "Si": 19.25, "Ti": 2.5}, "how_its_cells_were_made": "The learned potential PET-MAD-S 1.6 cooled 6 melts of about 100 atoms (starting temperature 4200 to 4500 K) at 120 K/ps, with its pressure corrected to DFT's, to 45% of their starting temperature, and then to 300 K in a few ps. VASP, in r²SCAN+rVV10 without spin, then relaxed each glass's atoms and volume at 0 K. Springs kept the hot anions from pairing. So fast a quench leaves more disorder than a real glass has, and the composition may really crystallise or unmix.", "cell": "Number 2 of 6. One cell's values scatter about the glass's.", "atoms_in_the_cell": {"Al": 9, "B": 5, "O": 65, "Si": 19, "Ti": 3}, "structure": {"method": "A learned potential's quench, last relaxed in r²SCAN+rVV10 by our DFT code.", "cubic_cell_side_angstrom": 11.078, "positions_angstrom": {"Al": [[6.04, 6.11, 10.71], [5.91, 8.79, 3.48], [5.64, 1.66, 5.35], [4.1, 4.16, 9.36], [0.53, 0.36, 3.24], [10.37, 10.81, 0.47], [5.21, 6.15, 3.76], [8.78, 5.65, 0.8], [7.81, 6.45, 5.1]], "B": [[9.02, 10.78, 7.43], [0.91, 7.5, 4.09], [9.68, 7.56, 6.75], [7.43, 10.53, 5.56], [5.81, 3.55, 4.19]], "O": [[1.04, 5.52, 0.32], [8.53, 4.07, 10.59], [4.69, 7.35, 2.62], [4.17, 9.18, 9.38], [0.76, 6.17, 4.35], [8.52, 2.82, 3.26], [8.67, 10.21, 6.21], [6.79, 6.74, 9.27], [1.92, 10.1, 2.69], [2.3, 8.52, 7.65], [2.29, 4.04, 4.58], [10.85, 3.64, 3.98], [9.8, 6.63, 10.88], [6.02, 2.22, 3.59], [10.73, 4.8, 9.29], [7.54, 0.57, 2.26], [4.32, 6.02, 5.37], [1.5, 1.65, 3.8], [4.54, 5.3, 8.07], [9.04, 7.65, 5.54], [6.81, 0.57, 5.93], [5.69, 4.58, 3.37], [8.04, 10.69, 8.39], [7.13, 5.99, 0.93], [2.27, 7.88, 4.21], [6.48, 9.26, 1.91], [8.96, 7.18, 7.84], [10.5, 10.82, 4.45], [0.75, 9.83, 0.26], [5.75, 3.42, 5.53], [4.02, 1.19, 5.33], [3.14, 4.11, 10.82], [5.81, 4.26, 10.2], [4.5, 6.76, 11.07], [6.55, 7.2, 4.2], [1.8, 6.05, 6.93], [10.69, 0.65, 1.84], [1.62, 3.53, 1.99], [7.23, 1.98, 9.85], [3.47, 10.34, 0.58], [2.19, 10.32, 5.19], [9.02, 9.39, 2.63], [0.85, 7.08, 9.25], [6.74, 6.18, 6.66], [10.25, 0.24, 7.64], [3.32, 2.94, 8.42], [11.02, 8.33, 3.8], [8.63, 5.03, 4.65], [5.88, 10.82, 10.44], [6.84, 2.88, 1.2], [9.55, 5.0, 2.16], [2.18, 0.89, 7.2], [9.82, 0.69, 10.16], [7.2, 9.69, 4.53], [8.26, 4.72, 8.14], [3.5, 0.65, 9.52], [10.99, 7.89, 6.86], [1.0, 1.65, 9.24], [4.14, 10.26, 6.97], [2.5, 8.05, 1.22], [4.38, 9.52, 3.95], [8.52, 10.24, 0.34], [3.07, 5.61, 1.94], [9.69, 2.61, 8.47], [4.81, 7.79, 7.21]], "Si": [[9.35, 4.03, 9.1], [3.72, 6.99, 1.36], [7.81, 10.1, 1.83], [3.14, 0.17, 6.14], [7.02, 3.29, 10.75], [7.67, 6.23, 8.09], [2.8, 9.44, 3.99], [2.52, 1.58, 8.62], [4.28, 10.54, 10.26], [2.11, 9.6, 1.07], [3.86, 8.93, 7.83], [1.27, 3.19, 3.55], [10.56, 1.3, 8.86], [9.4, 4.18, 3.52], [7.3, 2.11, 2.54], [1.21, 7.36, 7.71], [2.22, 4.61, 0.95], [5.02, 6.23, 6.89], [0.07, 6.06, 10.25]], "Ti": [[2.28, 5.69, 5.21], [9.57, 9.36, 4.35], [7.61, 0.2, 10.02]]}}, "density": {"method": "The volume that VASP's r²SCAN+rVV10 gave after the learned potential's quench.", "known_error": "It was 4% from the measured density (root mean square) in 45 oxide glasses and dense films.", "g_per_cm3": 2.46}, "thermal_conductivity": {"method": "Calculated by the harmonic theory of Allen and Feldman, in r²SCAN+rVV10 without spin, by our plane-wave PAW DFT code. That relaxed the cell's atoms again at its volume, to 0.003 eV/Å, and found its force constants by perturbation theory, at 500 eV and Γ. They were interpolated to 4×4×4 wavevectors, with the long-ranged forces of the Born charges. A mode's diffusivity sums its couplings to the others by the heat flux, and we gave that sum's delta function a Gaussian's standard deviation of 1.5 meV, which is four spacings of the lower half of the modes. The modes have Bose–Einstein statistics, and the structure is frozen at every temperature. Anharmonicity, the long free paths of sound waves, any electrons' heat and a film's interfaces are left out.", "known_error": "It usually reads low, and it failed its check on films. For about 55 bulk oxide glasses at room temperature, it gave a median 0.8 of the measured value, and 0.65 to 1.1 for eight in ten. About a quarter of those were measured as diffusivities, which we multiplied by our own heat capacities. For 19 oxide and nitride films the median was 0.8 too, but that range was 0.5 to 1.6, and it predicted the changes between one laboratory's films no better than assuming none. In–Zn and In–Ga–Zn oxides read 0.45 to 0.75, and no oxide of Hf or Zr could be checked. Other temperatures are nearly unchecked, and the cold values can be much lower still, as Si₃N₄'s was at 100 K.", "at_300_k_w_per_m_k": 0.837, "along_x_y_and_z_at_300_k_w_per_m_k": [0.987, 0.764, 0.759], "by_temperature_w_per_m_k": {"100 K": 0.41, "150 K": 0.575, "200 K": 0.691, "250 K": 0.775, "300 K": 0.837, "400 K": 0.921, "500 K": 0.973, "600 K": 1.01}}, "dielectric_response": {"method": "Perturbation theory in r²SCAN+rVV10 by our DFT code, on a shifted 2×2×2 mesh, with the ions' part from the harmonic modes at Γ. One soft mode can dominate that part in a cell.", "known_error": "These weren't themselves checked against measurements. In 356 oxide cells both constants were a median 2% above those of a method in VASP, whose static constant erred by about 25% against measured oxides. That one was 1.6 to 1.8 times too high for five of nine films with much La or Zr, and only 0.4 to 0.6 of the four highest measured constants, those of Nb₂O₅, SrTa₂O₆, LaLuO₃ and a bismuth borate.", "electronic_dielectric_constant": 2.46, "static_dielectric_constant": 5.1, "mean_born_charges_e": {"Al": 2.71, "B": 2.19, "O": -1.69, "Si": 3.32, "Ti": 3.85}}, "run_times": ["r²SCAN+rVV10 relaxation, perturbation theory with a field and Allen–Feldman sums in our DFT code (101 atoms): 448 s on 16 vCPUs (AMD EPYC)."]}